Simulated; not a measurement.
{"formula": "Cu2SiTe3", "space_group": "Cc", "property": "surface energy and band edges", "of": {"face": "(1 1 -1)", "terminations": ["2 Cu, with Te at 0.42 Å beneath it as cut", "2 Te, with CuSi at 0.44 Å beneath it as cut"]}, "method": {"name": "r²SCAN+rVV10 on a slab, with HSE06 for the band edges that are marked so", "program": "dft", "known_error": "In our tests on ten faces, ionisation energies were on average 0.4 eV off in HSE06 and 0.8 in r²SCAN, and up to 1.1 and 1.7 too low (MgO), and seven faces' affinities 0.3 and 0.4 eV off on average, and up to 0.9 and 1.2; the surface energy is untested."}, "notes": ["The band edges given are the crystal's own.", "The surface stress is rough: in our test on one face of a metal, it went from 0.8 to 1.9 N/m with the mesh and the thickness.", "The cut breaks 8.6 Cu–Te (2.53 to 2.54 Å) and 1.7 Si–Te (2.60 Å) bonds per nm², for the two new faces together.", "The slab's two sides differ, so its energy and stress are their means, and any pair of numbers is in the order of the terminations.", "The slab is bare and stoichiometric. A learned potential (PET-OMat) chose its cut and starting positions, from which r²SCAN+rVV10 relaxed it, with its middle held. A reconstruction may have been missed.", "The remaining notes are on the crystal's structure and ground state.", "The ground state's two gaps alone don't show whether spin–orbit coupling has inverted the bands.", "r²SCAN+rVV10 puts Cu's and Ag's filled d levels too high, so such a compound's gap is typically 0.6 to 1.1 eV too narrow, and can close.", "With spin–orbit coupling a gap in r²SCAN+rVV10 is usually too narrow, unless the bands are inverted, so it needn't be nearer the real one than the gap without."], "caution": "Some of these results are doubtful; see the notes after them.", "structure": {"cell": {"a": 7.191, "b": 12.532, "c": 7.208, "beta": 108.97}, "sites": [["Cu", "4a", 0, 0.0851, 0], ["Cu", "4a", 0.0127, 0.2534, 0.5045], ["Si", "4a", 0.0219, 0.415, 0.0201], ["Te", "4a", 0.3799, 0.084, 0.1345], ["Te", "4a", 0.3858, 0.2481, 0.6329], ["Te", "4a", 0.391, 0.4151, 0.1265]], "relaxed_in": "r²SCAN+rVV10", "starting_structure": "a calculated one from the Materials Project", "slab": {"atoms": 36, "thickness_A": 15.9, "surface_cell": {"a": 7.22, "b": 8.36, "gamma": 73.2}}}, "values": {"mean_surface_energy_J_per_m2": 0.59, "ionisation_energy_eV": [4.71, 4.62], "electron_affinity_eV": [4.3, 4.21], "ionisation_energy_hse06_eV": [5.07, 4.89], "electron_affinity_hse06_eV": [4.19, 4.01], "work_function_eV": [4.75, 4.66], "mean_tensile_surface_stress_averaged_over_directions_N_per_m": 0.5, "outer_atoms_move_out_from_slab_middle_A": [{"Cu": {"least": -1.63, "greatest": -1.18}}, {"Te": {"least": 0.04, "greatest": 0.39}}]}, "ground_state": {"method": "r²SCAN+rVV10", "program": "dft", "energy_above_hull_meV_per_atom": 21, "magnetic_order": "none"}, "notes_on_the_results": {"notes": ["Relaxing forms new Cu–Cu bonds of 2.44 Å.", "It moves Cu atoms by up to 2.2 Å, so the values are of a face that has rearranged, and may no longer end as it was cut.", "The slab has next to no gap, because its faces have states of their own or charge passes between them. Moments or a larger reconstruction could open a gap and lower the energy.", "HSE06 was run on a mesh that is coarse for a slab with no gap, so its band edges are less sure.", "The values leave out spin–orbit coupling, which takes the crystal's gap from 0.40 to 0.25 eV, and can move both band edges. If it inverts the bands, the real face may have states that cross the gap.", "Another cut of this face, which the learned potential puts about as low or lower, wasn't calculated to the end or failed a check.", "The remaining notes are on the crystal's structure and ground state.", "Only estimates put some other structures of this formula higher, so one may still be lower. They rest on stored DFT results in the DFT code's r²SCAN, shifted by a fit to the scale of the DFT code's r²SCAN+rVV10. Only the shift depends on structures that a learned potential relaxed."]}, "run_times": {"this_property": ["The learned potential PET-OMat, first guess at the structure, which DFT may not use (12 atoms): 11 s on 4 vCPUs (AMD EPYC).", "The learned potential PET-OMat, screening and relaxations of candidate slabs, 5 runs (at most 128 atoms): from 68 s (1 face) to 6.2 min (15 faces) on 16 vCPUs (AMD EPYC), summing to 12 min.", "r²SCAN+rVV10 single point, 8 runs: from 26 s (12 atoms, 80 k-points) to 12 min (12 atoms, 704 k-points) on 4 vCPUs, summing to 28 min.", "r²SCAN+rVV10 single point, 25 runs: from 15 s (24 atoms, 9 k-points, cell with vacuum) to 9.6 min (120 atoms, 24 k-points, cell with vacuum) on 16 vCPUs, summing to 54 min.", "r²SCAN+rVV10 single point, 2 runs (cell with vacuum): 5 s (72 atoms, 8 k-points) and 6 s (36 atoms, 48 k-points) on one H100 GPU.", "r²SCAN+rVV10 single point, 5 runs: from 51 s (24 atoms, 48 k-points) to 1.8 min (12 atoms, 640 k-points) on 4 vCPUs, summing to 6.0 min.", "r²SCAN+rVV10 relaxation in a fixed cell (24 atoms, 16 k-points, cell with vacuum, 5 steps): 1.7 min on 4 vCPUs (AMD EPYC 9R45).", "r²SCAN+rVV10 relaxation in a fixed cell, 12 runs (cell with vacuum): from 39 s (24 atoms, 12 k-points, 6 steps) to 12 min (120 atoms, 12 k-points, 8 steps) on 16 vCPUs, summing to 35 min.", "r²SCAN+rVV10 single point with band energies, 3 runs (36 atoms, bands at 20 k-points, cell with vacuum): from 51 s (16 k-points) to 2.6 min (56 k-points) on 16 vCPUs (AMD EPYC), summing to 4.5 min.", "r²SCAN+rVV10 single point with band energies, 2 runs (12 atoms, bands at 1 k-point): 16 s (4×4×4 k-mesh) and 19 s (60 k-points) on 4 vCPUs (AMD EPYC).", "HSE06 single point with band energies (12 atoms, 60 k-points, bands at 4 k-points): 56 s on 16 vCPUs (AMD EPYC).", "HSE06 single point (12 atoms, 60 k-points): 3.5 min on 16 vCPUs (AMD EPYC).", "HSE06 single point, 5 runs (cell with vacuum): from 75 s (24 atoms, 9 k-points) to 17 min (72 atoms, 6 k-points) on 16 vCPUs (AMD EPYC), summing to 26 min.", "Together these used 38 vCPU-hours and 11 s of an H100.", "These runs were for 9 cuts of its faces together."]}}